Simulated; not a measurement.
{"formula": "MnGeON", "space_group": "P4/nmm", "property": "lattice thermal conductivity", "of": {"temperature_K": 300}, "method": {"name": "harmonic phonons by finite displacements in r²SCAN+rVV10", "program": "Our DFT code for the forces and phonopy 4.13 for the interpolation, with our own scripts for the force constants and sums", "known_error": "In our tests of r²SCAN, 11 of 136 crystals with a measured structure had an imaginary mode, and in 7 crystals whose lowest mode was at 20i to 73i cm⁻¹, VASP's lay within 9 cm⁻¹ of it."}, "notes": ["The electrons are smeared by 0.15 eV, which weakens any anomaly that comes from the Fermi surface.", "The k-points can move a metal's low modes far: in our tests a denser mesh raised one by half in one metal, and made a large imaginary one real in another.", "The remaining notes are on the crystal's structure and ground state.", "r²SCAN+rVV10 can give a metal moments that are too large, or that the real one lacks, and can choose the wrong order."], "caution": "Some of these results are doubtful; see the notes after them.", "values": {"conductivity_W_per_m_K": null}, "structure": {"origin_choice": 2, "cell": {"a": 3.658, "c": 8.146}, "sites": [["Mn", "2a", 0.75, 0.25, 0], ["Ge", "2c", 0.25, 0.25, 0.3772], ["O", "2b", 0.75, 0.25, 0.5], ["N", "2c", 0.25, 0.25, 0.9292]], "relaxed_in": "r²SCAN+rVV10", "starting_structure": "a calculated one from the Open Quantum Materials Database"}, "ground_state": {"method": "r²SCAN+rVV10", "program": "our DFT code", "energy_above_hull_meV_per_atom": 349, "magnetic_order": "antiferromagnetic"}, "notes_on_the_results": {"notes": ["No conductivity was calculated, since the Boltzmann equation needs every phonon to be real.", "The imaginary modes weren't calculated again with more k-points, although too few can make one where the bands are steep.", "There are imaginary modes at 2 of the 6 wavevectors that were calculated. The lowest calculated mode is 182i cm⁻¹ at A. It has 100% of its kinetic energy on O, and moves the atoms mostly perpendicular to c. O moves furthest. So in r²SCAN the crystal would distort at 0 K, but that functional can invent such a mode in a magnetic metal. In our test it gave a stable ferromagnet (hcp Co) a mode of about 250i cm⁻¹ in two codes, where PBEsol has a real one at 266 cm⁻¹.", "The remaining notes are on the crystal's structure and ground state.", "Another structure of this formula, one from OQMD in space group Pmc2_1, lies 8 meV per atom below the crystal.", "The ground state's bands, in r²SCAN+rVV10, touch or overlap only slightly, and that functional can close a real gap."]}, "run_times": {"this_property": ["Our DFT code, r²SCAN+rVV10 single point, 24 runs (spin-polarised): from 14 s (8 atoms, 800 k-points) to 2.1 min (16 atoms, 400 k-points) on 16 vCPUs (AMD EPYC), summing to 22 min.", "phonopy, phonon spectrum and thermal properties from given force constants (8 atoms): 1 s on 4 vCPUs (Intel Xeon).", "phonopy, phonon density of states from given force constants (8 atoms): 2 s on 4 vCPUs (Intel Xeon).", "Together these used 5.9 vCPU-hours."]}}